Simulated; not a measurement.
{"property": "capture of carriers at a defect's level", "host": "β-Ga₂O₃", "formula": "Ga2O3", "space_group": "C2/m", "defect": "K on a site of Ga", "symbol": "K_Ga", "level": "(+2/+1)", "lies_on": "site 1 of Ga's 2 kinds (4 O at a mean 1.84 Å in the crystal)", "method": "Every value is calculated by DFT, and not measured, in our plane-wave PAW DFT code. Each is under its method's name: the screened hybrid HSE06; DD-r²SCAN, which is r²SCAN with a share of 1/ε∞ = 0.265 of unscreened exact exchange; the middle-range hybrid HISS; or plain r²SCAN, whose gap is too narrow. The cell has 170 sites, on r²SCAN's lattice, with one mean-value k-point and smooth cutoffs centred on 510 eV (HSE06 and HISS) and 540 eV (DD-r²SCAN and r²SCAN). Each charge's start came from a search of many sites, shapes and spins in r²SCAN and HSE06. HSE06 relaxed those starts. To find two states that a downhill path joins, one charge's structure is then given the other charge and relaxed. Each method relaxed both states at those spins, and followed each along the line through the minima, with closed shells kept unpolarised. Lower electronic states were searched for at both minima's structures, and not at the other points. The points take a looser SCF tolerance than the default, which moved a test's energy by under 0.2 meV. Where the carrier leaves its orbital on the defect, the difference of the two curves is extended as a straight line. Levels have Kumagai and Oba's correction (Phys. Rev. B 89, 195205), and count from that method's own band edges. The ions beyond the cell are added, as a second vibration that a point charge displaces, to the relaxation energies, Huang–Rhys factors, light, barriers and cross-sections. Cross-sections follow Alkauskas, Yan and Van de Walle (Phys. Rev. B 90, 075202), on each method's anharmonic curves. All take HSE06's electron–phonon coupling with the bands within 26 meV of the edge, uncorrected for the cell's charge, and a point charge's Sommerfeld factor at HSE06's harmonic mean mass. That analysis is by our own code. There is no spin–orbit coupling, dispersion term, vibrational entropy or narrowing of the gap by vibrations.", "lab_check": {"result": "This kind missed most of the marks that were set before it was compared with measurements. Only its levels passed. The figures are HSE06's, mostly for Si, Ge and GaN, and no gate oxide or silicon nitride was checked.", "levels": "Passed in HSE06 and DD-r²SCAN, and missed in the other two. 55 of 57 were found, and missed by 0.13 eV on average (10% of the gap), and by up to 0.67. DD-r²SCAN's missed by 0.13, HISS's by 0.18 and r²SCAN's by 0.28. Differences within a host missed by 0.14 eV, which is 90% of their mean size, though those over 0.2 eV had the right sign in 93% of pairs. The only three in oxides (Ga₂O₃ and ZnO) were all about 0.4 eV too shallow (34 to 71% of their depth). HSE06's gaps of GaN and AlN are 8% too narrow, and the other hybrids' 5 to 16% too wide. Oxides' gaps may be further off.", "relaxation_energies": "Missed. 20 were too large by 0.17 eV on average (53% of the measured mean), as an offset and not a factor, and the other hybrids' were larger still. In GaN about 0.07 eV of that comes from how the measured ones are defined. Changes within a host were good to 28%, and those over 0.1 eV had the right sign in 96% of pairs. Ten phonon energies were 37% too low, largely as they leave out the ions beyond the cell.", "light": "Missed. All 16 energies were too low, by 0.45 eV on average (17%; DD-r²SCAN's missed by 12% and HISS's by 11%) and by up to 1.3 in ZnO, though changes over 0.2 eV within a host all had the right sign. Ten widths in GaN were within 11% on average, but their order was unreliable.", "cross_sections": "Missed badly. 30 of 44 got a value. The 16 that release under three times their relaxation energy were off by a median factor of 10, and by up to 10⁵. The other 14 were off by a median factor of about 6,000, and by up to 10¹⁰ or more, nearly all too low, as were all 7 at attractive centres.", "barriers": "Missed. The cross-sections' own had a value for only 11, which missed by 0.02 eV on average, or as much as their size. Of the 16 classical barriers on the curves, 8 were under 0.1 eV, and the rest were 0.12 to 2.3 eV. So a high barrier or a small cross-section here doesn't show that the real capture is slow."}, "known_error": "A random sample, of 69 levels of 25 defects, was repeated in HSE06 in a cell about twice as large, at one k-point. In gaps over 2 eV the levels moved by 0.3% of the gap on average, the relaxation energies by 1.5% of their mean and the barriers by 5% of theirs. In narrower gaps those were 1.3%, 7% and 27%, the last mostly in a few cases. Cross-sections typically moved under twofold, but at worst by over 10⁵ (in Ge). By the later, fuller set of those repeats, about one in nine distances between the minima, and one in seven Huang–Rhys factors, moved by 10% or more. Searching 26 crossings in all coordinates changed their barriers by about 20% of their mean, and lowered 5 by over 0.1 eV. In a small cell, VASP's HSE06 repeated 172 sums of the two relaxation energies to 0.3% of their mean in the wider gaps, and to 0.5% in the narrower. In one more it ended in another electronic state, and was 55% higher. A barrier that rests on an extended curve is rough. Searching 47 defects again, with three times the random moves, found a state that was over 0.1 eV lower at 5 of their 154 stable charges (3%), all in oxides.", "definitions": "Q is the mass-weighted distance along the straight line from the higher charge's minimum (x = 0) to the lower's (x = 1). A charge's relaxation energy is its energy at the other's structure above its own minimum. Its phonon energy is from the cell's curvature along Q about that minimum, and its Huang–Rhys factor counts the phonons in its relaxation. A barrier on the curves is the least classical energy at which the two states meet, with the carrier at its band's edge. Tunnelling or a crossing off the line can make a real activation energy far lower, and a repulsive centre's field adds to it. Marcus's is (released − λ)²/4λ, for the mean relaxation energy λ, where the two are within twofold. A capture is inverted if it releases more than the final charge's relaxation energy. Light's energies are vertical ones, between the level and that band's edge. They're given where they lie in the gap and both charges keep the carrier on the defect, and don't show that it glows. A width is at half height, for a Gaussian. It takes one vibration along the line for all those in the cell, and so is narrower than they would give wherever soft and stiff ones both take part. A cross-section is for direct capture by many phonons alone, into one final structure, and is the coefficient over √(3kT/m), with the density-of-states mass. It leaves out capture through excited or hydrogen-like states, other vibrations, Auger capture and light, so a real one can be far larger. The carrier is taken to be in its band, though many oxides trap holes by themselves. A host's atom between the sites, with an empty site beside it, has sometimes just swung aside by about 1 Å, with its bonds whole. A small v is a vacancy.", "notes_with_values_in_HSE06_unless_they_name_another_method": ["In this host HSE06 traps a hole with no defect, about 0.24 eV from its band's edge. So a defect binds one only by as much as its level is deeper than that.", "Some of these results are doubtful; see the notes after them."], "band_gap_eV": {"HSE06": 4.21, "DD-r²SCAN": 5.54, "HISS": 5.39, "r²SCAN": 3.02}, "level_above_valence_band_eV": {"HSE06": 0.34, "DD-r²SCAN": 1.08, "HISS": 0.89, "r²SCAN": -0.35}, "distance_between_the_minima_u½Å": {"HSE06": 2.63, "DD-r²SCAN": 2.62, "HISS": 2.79, "r²SCAN": 2.45}, "longest_move_of_an_atom_Å": {"HSE06": 0.14, "DD-r²SCAN": 0.14, "HISS": 0.15, "r²SCAN": 0.17}, "part_of_each_relaxation_energy_from_ions_beyond_the_cell_eV": 0.3, "states": [{"charge": 2, "net_spin_μB": 4, "structure_in_HSE06": "One K lies on a 4-fold site of Ga, with 5 O at 2.23 to 3.13 Å.", "relaxation_is_a_rough_one_from_an_extended_curve_in": "HSE06 and r²SCAN", "relaxation_energy_eV": {"HSE06": 1.06, "DD-r²SCAN": 1.24, "HISS": 1.32, "r²SCAN": 0.64}, "phonon_energy_meV": {"HSE06": 31, "DD-r²SCAN": 34, "HISS": 33, "r²SCAN": 22}, "Huang_Rhys_factor": {"HSE06": 28.0, "DD-r²SCAN": 31.0, "HISS": 34.0, "r²SCAN": 20.0}}, {"charge": 1, "net_spin_μB": 3, "structure_in_HSE06": "One K lies on a 4-fold site of Ga, with 6 O at 2.22 to 3.22 Å.", "relaxation_energy_eV": {"HSE06": 1.23, "DD-r²SCAN": 1.36, "HISS": 1.41, "r²SCAN": 0.83}, "phonon_energy_meV": {"HSE06": 35, "DD-r²SCAN": 37, "HISS": 36, "r²SCAN": 30}, "Huang_Rhys_factor": {"HSE06": 30.0, "DD-r²SCAN": 32.0, "HISS": 35.0, "r²SCAN": 21.0}}], "electron_capture": {"reaction": "K_Ga(+2) + e⁻ → K_Ga(+1)", "centre": "attractive", "energy_released_eV": {"HSE06": 3.87, "DD-r²SCAN": 4.46, "HISS": 4.5, "r²SCAN": 3.37}, "barrier_rests_on_an_extended_curve_in": "HSE06, DD-r²SCAN, HISS and r²SCAN", "Marcus's_barrier_eV": {"HSE06": 1.63, "DD-r²SCAN": 1.92, "HISS": 1.8, "r²SCAN": 2.35}, "emitted_light_eV": {"HSE06": 2.64, "DD-r²SCAN": 3.1, "HISS": 3.09, "r²SCAN": 2.54}, "its_width_at_0_K_eV": {"HSE06": 0.54, "DD-r²SCAN": 0.58, "HISS": 0.58, "r²SCAN": 0.44}, "doubts_on_the_cross_section": "In HSE06 the capture releases over three times its relaxation energy, where one vibration gives far too little, and other routes usually take over. An attractive centre often captures much faster through its hydrogen-like states.", "direct_multiphonon_cross_section_at_300_K_cm²": {"HSE06": "under 1e-24", "DD-r²SCAN": "under 1e-24", "r²SCAN": "under 1e-24"}, "in_HSE06": {"coupling_eV_per_u½Å": 0.028, "coupling_taken_at": "K_Ga(+2)", "Sommerfeld_factor_at_300_K": 15.0}}, "hole_capture": {"reaction": "K_Ga(+1) + h⁺ → K_Ga(+2)", "centre": "repulsive", "energy_released_eV": {"HSE06": 0.34, "DD-r²SCAN": 1.08, "HISS": 0.89, "r²SCAN": -0.35}, "barrier_rests_on_an_extended_curve_in": "r²SCAN", "barrier_on_the_curves_eV": {"DD-r²SCAN": 0.01, "HISS": 0.04}, "Marcus's_barrier_eV": {"HSE06": 0.14, "DD-r²SCAN": 0.01, "HISS": 0.04, "r²SCAN": 0.4}, "absorbed_light_that_frees_the_carrier_eV": {"HSE06": 1.56, "DD-r²SCAN": 2.44, "HISS": 2.3, "r²SCAN": 0.48}, "doubts_on_the_cross_section": "The coupling along the line is very weak, as it is where symmetry forbids it, so other vibrations, or a band just past the edge, may carry the capture. A point charge overstates the repulsion of so heavy or weakly screened a carrier.", "direct_multiphonon_cross_section_at_300_K_cm²": {"HSE06": 2.3e-24, "DD-r²SCAN": 3.6e-22, "r²SCAN": "under 1e-24"}, "its_range_among_the_hybrids_in_decades": 2.2, "in_HSE06": {"coupling_eV_per_u½Å": 0.0011, "coupling_taken_at": "K_Ga(+2)", "Sommerfeld_factor_at_300_K": 1.4e-05, "coefficient_at_300_K_cm³_per_s": 1.4e-17, "cross_section_cm²": {"150 K": "under 1e-24", "450 K": 3.5e-23}, "its_activation_energy_near_300_K_eV": 0.19}}, "agreement_between_methods": {"the_level_lies": {"in the gap's lower half": "HSE06, DD-r²SCAN and HISS", "outside the gap": "r²SCAN"}, "the_lower_barrier_on_the_curves_is": {"the hole's": "HSE06, DD-r²SCAN, HISS and r²SCAN"}, "the_electron's_capture_is": {"inverted": "HSE06, DD-r²SCAN, HISS and r²SCAN"}, "the_hole's_capture_is": {"not inverted": "HSE06, DD-r²SCAN, HISS and r²SCAN"}, "range_of_λ_among_the_hybrids_as_percent_of_its_mean": 17}, "atoms_in_HSE06": {"orbital_that_takes_the_carrier": "By Löwdin's projections at x = 0.5 and one k-point, which can make like atoms differ, it has 66% on O2 (mostly p), 8% on O10 (mostly p), 7% on O9 (mostly p) and 6% on O11 (mostly p), and 5% on the half of the atoms that is furthest from the defect.", "bonds_and_near_distances_that_change_most_Å_from_+2_to_+1": ["O8–K1 3.453 → 3.317", "O7–K1 3.256 → 3.132", "Ga2–O2 2.044 → 1.923", "O5–K1 3.130 → 3.238", "O6–K1 3.249 → 3.352", "Ga1–O2 1.998 → 1.897"], "columns": "atom | place at x = 0, in Å from the defect's middle | move to x = 1, in Å | moments at x = 0 and 1, in μB | Bader charges likewise", "nearest_atoms": ["K1 | 0.00 0.00 0.00 | 0.09 -0.06 -0.07 | 0.12 0.08 | 0.86 0.84", "O1 | -0.76 -0.24 -2.08 | -0.04 0.01 -0.02 | 0.80 0.80 | -0.79 -0.79", "O2 | -1.55 -0.25 1.62 | 0.06 0.02 -0.03 | 0.73 0.00 | -0.84 -1.34", "O3 | 1.38 1.81 0.24 | -0.03 0.01 0.06 | 0.59 0.63 | -0.96 -0.93", "O4 | 1.14 -2.00 0.54 | 0.01 -0.04 0.09 | 0.77 0.72 | -0.82 -0.85", "O5 | -2.83 1.26 -0.45 | 0.00 0.02 -0.01 | 0.00 0.00 | -1.34 -1.34", "O6 | 0.45 1.28 2.95 | 0.01 0.00 0.02 | 0.01 0.01 | -1.33 -1.33", "O7 | 3.22 -0.25 -0.43 | -0.02 0.00 0.01 | 0.01 0.00 | -1.34 -1.34", "Ga1 | -3.31 -0.23 0.66 | 0.13 0.00 0.05 | 0.01 0.00 | 2.05 2.04", "Ga2 | -1.50 1.35 2.89 | -0.02 -0.10 -0.07 | 0.01 0.00 | 2.05 2.05", "Ga3 | -1.51 -1.81 2.88 | -0.03 0.11 -0.07 | 0.01 0.00 | 2.05 2.05", "O9 | -3.37 1.32 2.13 | -0.04 0.07 0.00 | 0.05 0.00 | -1.32 -1.35", "O10 | -3.38 -1.75 2.13 | -0.04 -0.07 0.00 | 0.07 0.00 | -1.31 -1.35", "O11 | -1.80 -0.23 3.99 | -0.04 0.00 0.07 | 0.05 0.00 | -1.31 -1.35"]}, "curves_in_HSE06": {"columns": "x | Q in u½Å | the cell's energy in eV above its own minimum, of K_Ga(+2) | of K_Ga(+1). Brackets mark a point that the curve leaves out, as one charge's electrons are changing their state there or before it, and a dash one that wasn't obtained.", "points": ["-1.79 | -4.71 | 2.594 | –", "-1.31 | -3.44 | 1.397 | –", "-0.86 | -2.25 | 0.599 | –", "-0.42 | -1.10 | 0.143 | (1.627)", "0.00 | 0.00 | 0.000 | 0.929", "0.25 | 0.66 | 0.051 | 0.535", "0.50 | 1.32 | 0.200 | 0.242", "0.75 | 1.97 | 0.435 | 0.062", "1.00 | 2.63 | (0.685) | 0.000", "1.38 | 3.63 | (0.861) | 0.147", "1.76 | 4.63 | – | 0.610", "2.14 | 5.64 | – | 1.411", "2.53 | 6.67 | – | 2.612"]}, "host_crystal": {"primitive_cell_Å": ["0.0000 3.0398 0.0000", "-1.3888 0.0000 5.6410", "6.1283 -1.5199 0.0022"], "supercell_matrix": [[-2, -2, -1], [-4, 1, 0], [1, -1, -2]], "nearest_image_Å": 12.6, "means_over_directions_in_r²SCAN": {"optical_permittivity": 3.78, "static_permittivity": 11.0, "mean_longitudinal_optical_phonon_meV": 80}, "masses_of_one_band_and_valley_in_HSE06": {"electron": {"density_of_states": 0.27, "harmonic_mean": 0.27}, "hole": {"density_of_states": 3.7, "harmonic_mean": 3.6}}}, "notes_on_the_results": {"notes_with_values_in_HSE06_unless_they_name_another_method": ["The search for starts, in HSE06 or r²SCAN, met a state well under its own lowest K_Ga(+2), at this charge or another, in which the host had rearranged further or another defect had formed. That state wasn't taken as a start.", "In the search for starts K_Ga(+2) had another spin within 0.1 eV, so its spin is undecided.", "This K_Ga(+1) lies 0.57 eV above the lowest that was found at that charge, which lies on site 2 of Ga's 2 kinds (6 O at a mean 2.00 Å in the crystal) and has a net spin of 1 μB against this one's 3. The level between the two charges' lowest states, which needs a change of site, is at -0.24 eV from the valence band's edge.", "The search for starts, in HSE06 or r²SCAN, met a state well under its own lowest K_Ga(+1), at this charge or another, in which the host had rearranged further or another defect had formed. That state wasn't taken as a start.", "One carrier changes the net spin by only 1 μB, so no single capture joins the two charges' lowest states.", "In HISS an atom ended over 0.25 Å from its start, so the values are for another structure than HSE06's.", "In r²SCAN the level lies outside the gap, so one of the two charges would give up its carrier to a band."]}, "run_times": ["HSE06 relaxation and search for lower electronic states in our DFT code, 3 runs (170 atoms): 36 to 41 s each on one H100.", "HSE06 in our DFT code: both charges' relaxations, the points of both curves, and the searches for lower electronic states (170 atoms): 265 s on one H100.", "HSE06 relaxation of the perfect supercell, and band edges in the primitive cell, in our DFT code (170 atoms): 19 s on one H200.", "HSE06 electron–phonon couplings with the band edges in our DFT code (170 atoms): 120 s on one H100.", "DD-r²SCAN in our DFT code: both charges' relaxations, the points of both curves, and the searches for lower electronic states (170 atoms): 403 s on one H100.", "DD-r²SCAN relaxation of the perfect supercell, and band edges in the primitive cell, in our DFT code (170 atoms): 17 s on one H200.", "HISS in our DFT code: both charges' relaxations, the points of both curves, and the searches for lower electronic states (170 atoms): 436 s on one H100.", "HISS relaxation of the perfect supercell, and band edges in the primitive cell, in our DFT code (170 atoms): 51 s on one H200.", "r²SCAN in our DFT code: both charges' relaxations, the points of both curves, and the searches for lower electronic states (170 atoms): 1,443 s on 32 vCPUs (AMD EPYC 9755).", "r²SCAN relaxation of the perfect supercell, and band edges in the primitive cell, in our DFT code (170 atoms): 20 s on 32 vCPUs (AMD EPYC)."]}